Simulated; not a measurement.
{"property": "adsorption energy", "adsorbate": "B(OEt)3", "adsorbate_name": "triethoxyborane", "adsorbate_formula": "C6H15BO3", "surface": "bare Cu(111)", "series": ["Adsorption of compounds of B on bare Cu(111), changing the ligands", "Adsorption of the compounds M(OEt)3 on bare Cu(111), changing the central atom M", "Adsorption of B(OEt)3 on the metals, nitrides and oxides that meet in selective deposition, changing the surface"], "definition": "The energy of the slab with one adsorbate, less those of the relaxed clean slab and the free adsorbate, so that a negative one means binding. It has no zero-point, thermal or spin–orbit term.", "method": "Plane-wave PAW DFT, with a dipole correction and Gaussian smearing of 0.2 eV, extrapolated to none. r²SCAN+rVV10 relaxed the slabs at a cutoff of 570 eV with a shifted 2×2 mesh, and their energies are single points with a shifted 3×3 mesh. rev-vdW-DF2 and vdW-DF2 each relaxed the lowest structure and its references again, with no search of its own (so a looser form may be lower in it) and with the slab scaled to its own lattice, at 510 eV (570 for vdW-DF2). The free adsorbate is in a box, at Γ with 0.01 eV of smearing, relaxed from a conformer that the learned potential OrbMol chose. The DFT code's cutoffs are the middle of a smooth edge, and its single points have its search for lower electronic states. The slab's runs have no spin.", "slab": "The slab was cut from the bulk crystal, with 4 atomic layers. The lowest 2 are held at the bulk's places. Its pattern was then repeated in a wider cell. Its cell has 108 Cu, and one adsorbate on one side, which is 0.67 per nm².", "search": "The learned potential PET-MAD with D3 and another learned potential proposed poses from 240 starts and 48 further moves. DFT took a few steps in 10 trials, and went on to relax 4. The search was for the whole molecule, and didn't look for its reactions, whose products may lie much lower. Starts were put in contact, so a barrier may lie between the gas and a structure here.", "known_errors": "Against 16 measured energies of NH₃ and small organic molecules on Cu, Ag, Au and Pt, r²SCAN+rVV10 failed our check. It missed them by 0.22 eV on average (31% of their mean), always binding too strongly, and changes between like cases by 0.22 eV (42%). The other methods' errors in the energies were 11% in rev-vdW-DF2, 34% in vdW-DF2 and 55% in RPBE (4 cases). None of those adsorbates had B. Against the RPA on its own structures, on Cu, Ru, Mo and TiN, r²SCAN+rVV10 bound molecules more strongly by 0.42 eV on average (44%, in 38 cases), and atoms and radicals by 0.45 eV (12%, in 17). rev-vdW-DF2 did so by 21% and 13%. In 70 random cases, two searches that were at least as thorough as this one differed by over 0.05 eV in five (by up to 1.2 eV, or about 50%), and in a sixth only one of them found a minimum with the molecule whole. So a lower structure is missed in a few per cent or more. In 25 cases, 1.3 to 2 times the area moved the energy by 0.02 eV on average (1%), and 0.19 at most. On ten metallic faces two more held layers moved CO's and O's energies by 0.06 eV on average (2%), and by 0.13 at most.", "adsorption_energy_eV": {"r²SCAN+rVV10": -1.11, "rev-vdW-DF2": -0.83, "vdW-DF2": -0.73}, "agreement": "The 3 functionals agree on the sign. They span 0.38 eV, or 34% of r²SCAN+rVV10's value.", "log10_of_the_desorption_rate_per_s": {"about": "Only an estimate, which takes the binding energy for the barrier. Its prefactor of 1e16 per second is assumed, and could be off by two or three powers of ten. Each 0.1 eV of error in the energy is about another, and r²SCAN+rVV10 mostly binds too strongly, so the true rate is probably higher, and may lie outside the range. A reaction may come first.", "150 °C": {"r²SCAN+rVV10": 3, "range_over_the_functionals": [3, 7]}, "300 °C": {"r²SCAN+rVV10": 6, "range_over_the_functionals": [6, 10]}}, "in_r²SCAN+rVV10": {"geometry": {"about": "A bond here is a distance within 0.4 Å of the sum of two covalent radii, or 0.3 Å with H, and a partial one within about 0.7 Å.", "binding": "Its H is near enough to the surface's Cu for a long or partial bond.", "bonds_to_the_surface": {"adsorbate H (which had bonds to 1 C) to surface Cu": {"ang": [2.31], "bond_index_ICOBI": [0.02]}}, "height_of_its_lowest_B_over_the_outermost_Cu_ang": 2.96, "its_most_changed_bonds_free_and_adsorbed_ang": {"C–H": [[1.092, 1.105], [1.092, 1.105], [1.093, 1.105], [1.09, 1.096]]}, "largest_move_in_the_slab_but_for_H_ang": {"Cu": 0.02}, "shortest_distance_to_its_periodic_images_ang": 5.28}, "parts_of_the_energy_eV": {"straining_the_slab": 0.0, "straining_the_adsorbate": 0.06, "between_its_periodic_images_without_the_slab": -0.01, "joining_the_two_in_those_shapes": -1.16}, "rVV10's_term_within_the_whole_eV": -0.7, "bader_charges_e": {"net_on_the_adsorbate's_atoms": -0.1, "at_its_closest_bonds_before_and_after": {"adsorbate H (which had bonds to 1 C)": [-0.01, -0.02], "surface Cu": [-0.03, -0.01]}}, "dipole_of_the_free_adsorbate_debye": 0.1, "work_function_clean_and_covered_eV": [4.94, 4.23], "d_band_centre_of_the_clean_site_from_the_fermi_level_eV": {"Cu": -2.6}, "other_relaxed_structures": [{"binding": "Its H is near enough to the surface's Cu for a long or partial bond.", "closest_bonds": ["adsorbate H (which had bonds to 1 C) to surface Cu, 2.30 Å"], "energy_from_the_same_zero_eV": -1.06}, {"binding": "1 of its O is bonded to 1 Cu of the surface.", "closest_bonds": ["adsorbate O (which had bonds to 1 C and 1 B) to surface Cu, 2.21 Å"], "energy_from_the_same_zero_eV": -0.95}], "structure": {"about": "In Å, from the slab's nearest atom, with z along the outward normal.", "cell_ang": [[13.081, 0.0, 0.0], [-6.541, 11.329, 0.0], [0.0, 0.0, 30.0]], "adsorbate": ["B 2.92 0.00 2.97", "C 2.79 3.65 3.40", "C 3.51 2.34 3.19", "O 2.53 1.31 2.98", "H 2.17 3.61 4.30", "H 3.51 4.46 3.51", "H 2.14 3.88 2.55", "H 4.14 2.08 4.04", "H 4.16 2.40 2.30", "C 6.14 -1.71 3.40", "C 4.65 -1.68 3.18", "O 4.25 -0.32 2.99", "H 6.42 -1.16 4.29", "H 6.49 -2.75 3.50", "H 6.66 -1.27 2.54", "H 4.37 -2.27 2.30", "H 4.11 -2.10 4.03", "C -0.18 -1.93 3.41", "C 0.60 -0.66 3.19", "O 1.98 -0.99 2.99", "H -0.05 -2.61 2.56", "H -1.24 -1.72 3.51", "H 0.17 -2.45 4.31", "H 0.50 0.03 4.03", "H 0.22 -0.13 2.29"], "nearest_atoms_of_the_slab": ["Cu 0.00 0.00 0.00", "Cu 4.38 -2.53 0.00", "Cu 4.38 2.52 0.00", "Cu 6.56 -1.26 0.00", "Cu 2.19 3.78 0.00", "Cu 0.01 -2.53 0.00", "Cu 2.19 1.26 0.03", "Cu 4.38 0.00 0.03", "Cu 2.19 -1.27 0.02", "Cu -2.17 -1.26 0.00", "Cu 0.01 2.52 0.01", "Cu 2.19 -3.79 0.01", "Cu 2.19 6.29 0.01", "Cu 4.38 5.04 0.01", "Cu 6.56 1.26 0.01", "Cu 8.74 -2.52 0.01", "Cu 6.56 -3.79 0.00", "Cu 8.74 0.00 0.01", "Cu 0.01 5.03 0.01", "Cu -2.17 -3.78 0.01", "Cu 0.01 -5.04 0.01", "Cu -2.17 1.26 0.01", "Cu 6.56 3.78 0.01", "Cu 4.37 -5.04 0.01"]}}, "as_the_other_functionals_relaxed_it": {"rev-vdW-DF2": {"lattice_longer_by_percent": 1.3, "binding": "No atom of it is within bonding distance of the surface, and it has no ordinary hydrogen bond.", "distance_from_its_H_to_Cu_ang": 2.39}, "vdW-DF2": {"lattice_longer_by_percent": 5.4, "binding": "No atom of it is within bonding distance of the surface, and it has no ordinary hydrogen bond.", "distance_from_its_H_to_Cu_ang": 2.73}}, "orbital_levels_from_the_vacuum_eV": {"about": "An empty level within 1.2 eV of the vacuum is left out.", "r²SCAN+rVV10": {"free_adsorbate": {"highest_filled": -6.77}}}, "runs_below": "They are those on the slab with its adsorbate, and any that ran out of memory. The references' had like inputs, and are left out with their warnings. The first steps were stopped after six on purpose, which the DFT code can call a failure.", "run_times": ["run in the DFT code that needed more memory, 2 runs: 43 to 245 s each on 8 vCPUs (AMD EPYC).", "relaxations with a learned potential, and not DFT (133 atoms): 33 s on one shared H100.", "search for poses with the learned potential PET-MAD-S 1.6.0 and D3 (133 atoms): 1,646 s on 16 vCPUs (Intel Xeon).", "r²SCAN+rVV10 first steps from several poses in the DFT code, 3 runs (133 atoms): 1,736 to 3,082 s each on 8 vCPUs (AMD EPYC).", "r²SCAN+rVV10 relaxation, 4 runs (133 atoms): 196 to 1,660 s each on 8 vCPUs (AMD EPYC, Intel Xeon).", "r²SCAN+rVV10 single point, 3 runs (133 atoms): 660 to 2,443 s each on 16 vCPUs (AMD EPYC, Intel Xeon).", "rev-vdW-DF2 relaxation (133 atoms): 1,019 s on 8 vCPUs (AMD EPYC).", "rev-vdW-DF2 single point (133 atoms): 186 s on 16 vCPUs (AMD EPYC).", "vdW-DF2 relaxation (133 atoms): 859 s on 16 vCPUs (AMD EPYC).", "vdW-DF2 single point (133 atoms): 153 s on 32 vCPUs (Intel Xeon)."]}